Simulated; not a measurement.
{"formula": "Rb3Sb", "space_group": "P6_3/mmc", "property": "orbital make-up of the electronic states", "method": {"name": "r²SCAN+rVV10, with Löwdin's projections of the states", "program": "our DFT code", "known_error": "In our tests on 61 crystals, our DFT code and VASP agreed within 0.05 eV on a centre and 1 point on a share nine times in ten, but another choice of orbitals often changes a share by 10 to 60% of itself, and typically moves a centre by 0.1 eV, or by 0.3 for an early metal's d and 0.7 for a metal's p."}, "notes": ["Our DFT code projects the states on free atoms' orbitals, made orthogonal by Löwdin's method, and our own script averages over energy, so counts and shares are approximate.", "A shell's centre is the mean energy of the middle 80% of its filled states, over all its element's atoms, and its marks are the means around their 10% and 90% points. Its count includes its share of the bonds, so a formally empty shell has one too.", "Energies are from the valence-band top, and states are counted down to −17 eV. A shell may have gaps between its marks, so its centre is a mean and needn't be a level. Weight in a distant band can pull a mark far out, and the centre too.", "The shares of the highest filled and the lowest empty state are means over any states that are degenerate with them. Those within 0.3 eV can differ, since a flatter band nearby can outweigh that state.", "These states are calculated without spin–orbit coupling, which would split Rb 4p and Sb 5p."], "caution": "Some of these results are doubtful; see the notes after them.", "structure": {"cell": {"a": 6.306, "c": 11.124}, "sites": [["Rb", "2b", 0, 0, 0.25], ["Rb", "4f", "1/3", "2/3", 0.5837], ["Sb", "2c", "1/3", "2/3", 0.25]], "relaxed_in": "r²SCAN+rVV10", "starting_structure": "a calculated one from the Materials Project"}, "values": {"filled_shells": {"Rb 4p": {"electrons_per_atom": 6.0, "centre_eV": -12.27, "lower_mark_eV": -12.6, "upper_mark_eV": -12.0}, "Sb 5s": {"electrons_per_atom": 1.8, "centre_eV": -7.24, "lower_mark_eV": -7.3, "upper_mark_eV": -7.2}, "Sb 5p": {"electrons_per_atom": 4.7, "centre_eV": -0.37, "lower_mark_eV": -0.9, "upper_mark_eV": -0.1}}, "shares_within_0.3_eV_of_the_valence_band_top_percent": {"Sb 5p": 90, "the rest": 10}, "shares_within_0.3_eV_of_the_conduction_band_bottom_percent": {"Sb 5s": 17, "Sb 5p": 13, "the rest": 70}, "shares_of_the_highest_filled_state_percent": {"Sb 5p": 95, "the rest": 5}, "shares_of_the_lowest_empty_state_percent": {"Sb 5s": 20, "the rest": 80}}, "ground_state": {"method": "r²SCAN+rVV10", "program": "our DFT code", "energy_above_hull_meV_per_atom": 0, "magnetic_order": "none"}, "notes_on_the_results": {"notes": ["The highest energy at which Rb 4p holds most of the states is −11.96 eV, and the next band begins 4.50 eV above that.", "The rest of the states lies in shells that aren't named, such as most elements' outer s, or in no orbital, as between the atoms. At the conduction-band bottom it is so large that the named shells are a poor description. Most metals' empty p shells aren't projected on, so their neighbours' counts and shares take in part of that weight.", "The remaining notes are on the crystal's structure and ground state.", "In r²SCAN+rVV10, a gap as narrow as this crystal's is often half the real one, or less."]}, "run_times": {"this_property": ["Our DFT code, r²SCAN+rVV10 single point with density of states (8 atoms, 108 k-points, 500-point k-mesh for the density of states): 12 s on 16 vCPUs (AMD EPYC)."]}}